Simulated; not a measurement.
{"formula": "Ni3GeAs", "space_group": "Pmmn", "property": "plasma frequency and Fermi velocity", "method": {"name": "r²SCAN", "program": "The DFT code and BoltzTraP2 26.3.1", "known_error": "In our tests on 28 metals, its plasma frequencies missed the measured ones by 13% in the median and were mostly too high, most of all in the magnets Fe and FeSn, at 1.7 and 2.6 times the measured."}, "notes": ["BoltzTraP2 interpolated the bands from 693 irreducible k-points. The sums over the Fermi surface are at 300 K, without spin–orbit coupling. The plasma frequency is Drude's, unscreened. All electrons are taken to have one mean free path λ, which isn't calculated. Correlations that make electrons heavier are left out."], "structure": {"origin_choice": 2, "cell": {"a": 3.764, "b": 5.035, "c": 6.651}, "sites": [["Ni", "2a", 0.25, 0.25, 0.0803], ["Ni", "4e", 0.25, 0.4995, 0.7273], ["Ge", "2b", 0.25, 0.75, 0.12], ["As", "2a", 0.25, 0.25, 0.4264]], "relaxed_in": "r²SCAN", "starting_structure": "a calculated one from the Alexandria database"}, "values": {"plasma_frequency_eV": 4.44, "rms_fermi_velocity_1e5_m_per_s": 4.36, "resistivity_times_mean_free_path_1e-16_ohm_m2": 11.9, "lowest_plasma_frequency_eV": 3.62, "highest_plasma_frequency_eV": 5.52, "resistivity_times_mean_free_path_along_best_axis_1e-16_ohm_m2": 8.3, "resistivity_times_mean_free_path_along_worst_axis_1e-16_ohm_m2": 17.6}, "ground_state": {"method": "r²SCAN", "program": "dft", "energy_above_hull_meV_per_atom": 59, "magnetic_order": "none"}, "notes_on_the_results": {"notes": ["The plasma frequency is 5.52 eV along a, 3.96 along b and 3.62 along c, with a root mean square of 4.44. On their own k-mesh, these sums have 0.50 states per eV and atom at the Fermi level.", "The resistivity times λ is 8.30 × 10⁻¹⁶ Ω m² along a, 13.4 along b and 17.6 along c, with a harmonic mean of 11.9."]}, "run_times": {"this_property": ["r²SCAN single point with band energies, 5 runs (10 atoms, 360 k-points): from 10 s (bands at 116 k-points) to 19 s (bands at 280 k-points) on 16 vCPUs, summing to 71 s.", "BoltzTraP2, band interpolation and Boltzmann transport, 3 runs (10 atoms, 8 bands): from 5 s (116 irreducible k-points) to 7 s (693 irreducible k-points) on 4 vCPUs (AMD EPYC), summing to 17 s.", "Together these used 20 vCPU-minutes."]}}